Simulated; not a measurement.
{"formula": "NaTl2TiF6", "space_group": "I4/mmm", "property": "magnetic ground state among collinear orders", "method": {"name": "r²SCAN+U (U = 1.4 eV on Ti)", "program": "dft", "known_error": "On oxides and halides with a U in our tests, it told rightly whether a magnet has a net moment or is an antiferromagnet in 158 of 184, missed measured ordered moments by 0.3 μB on average, and gave an order to 10 of 11 that really have none. Its competing phases and elements may have used any of our builds. Put on one zero, their energies agreed within 0.13 meV per atom in nine of ten, but about one magnetic run in fifty ended in another state."}, "notes": ["The moments are spins alone, and a site's is that within a sphere whose radius is about 0.4 of its atom's shortest bond.", "The values with spin–orbit coupling rest on a further run, with no atom moved and the spins started along c. All the others leave it out.", "In our tests on five chlorides and bromides, the gap in r²SCAN with a U was up to 1.5 eV too narrow. We have tested no fluoride, whose gap may be several eV too narrow.", "With spin–orbit coupling a gap in r²SCAN+U is usually too narrow, so it needn't be nearer the real one than the gap without.", "A U can give moments to a compound with one d electron that really has none, as it does the metal SrVO₃, and VO₂, whose ions really pair.", "With a U, an order of the d orbitals can distort a crystal far more than it really does."], "caution": "Some of these results are doubtful; see the notes after them.", "structure": {"cell": {"a": 6.068, "c": 8.387}, "sites": [["Na", "2a", 0, 0, 0], ["Tl", "4d", 0, 0.5, 0.25], ["Ti", "2b", 0, 0, 0.5], ["F", "4e", 0, 0, 0.2698], ["F", "8h", 0.2655, 0.2655, 0]], "relaxed_in": "r²SCAN+U (U = 1.4 eV on Ti)", "starting_structure": "a calculated one from the Open Quantum Materials Database"}, "values": {"magnetic_order": "ferromagnetic", "kind_of_order_is_decided_in_this_method": false, "net_moment_μB_per_formula_unit": 1.0, "magnetisation_T": 0.075, "site_moments_μB": {"Ti": 0.71}, "with_spin_orbit": {"sizes_of_spin_moments_μB": {"Ti": 0.71}, "net_spin_moment_μB_per_formula_unit": 1.0}, "without_it_on_the_same_k_points": {"sizes_of_spin_moments_μB": {"Ti": 0.71}, "net_spin_moment_μB_per_formula_unit": 1.0}}, "ground_state": {"method": "r²SCAN+U", "program": "dft", "energy_above_hull_meV_per_atom": 0}, "notes_on_the_results": {"notes": ["The lowest orders that were compared lie within 1 meV per magnetic atom of each other, so in this method the crystal would order only below about 10 K, if at all, unless other pairs of spins couple more strongly.", "The crystal's relaxation began in space group I4/m with 10 atoms in the primitive cell, and ended within 0.03 Å of the higher symmetry of space group I4/mmm.", "The magnetic order is undecided, since the lowest states are too close to rank with confidence. One of them has opposed spins and no net moment, and the values are for another.", "This is the lowest state found from five collinear starts. With the two compared states relaxed and with the full k-points, the best other state, in which the share of Ti–Ti pairs that are opposed is half at 6.00 Å and half at 6.07 Å, lies within 0.1 meV per Ti of it.", "The electrons with a U may settle in several states, and this is the lowest that a search found in this cell. The orbitals with a U have less symmetry than the starting structure, and the atoms were free to follow. A run that starts from free atoms' orbitals, with high parallel spins, ends instead in a metal. That lies 48 meV per atom above the lowest state that a search of the orbitals finds, with both on a starting guess that a learned potential had relaxed and DFT hadn't."]}}